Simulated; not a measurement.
{"formula": "BaCaGa4O8", "space_group": "Imm2", "property": "electric field gradients and quadrupole couplings", "method": {"name": "r²SCAN", "program": "dft", "known_error": "In our tests on 74 crystals, 83 quadrupole couplings of various elements lay typically 10% from the measured ones, and within 25% four times in five, though small ones can be far off."}, "notes": ["The gradients are for atoms at rest. Vzz is the tensor's principal value of largest size. A coupling is the size of eQVzz/h, for the isotope's tabulated quadrupole moment Q (Stone, IAEA, INDC(NDS)-0833, 2021). A site's number counts its element's sites in the structure's order.", "The remaining notes are on the crystal's structure and ground state.", "The gap in r²SCAN is typically 20 to 30% too narrow, by our tests."], "caution": "Some of these results are doubtful; see the notes after them.", "values": {"sites": {"Ba": {"Vzz_1e21_V_per_m2": -11.8, "asymmetry": 0.26, "isotope": "137Ba", "quadrupole_coupling_size_MHz": 67.2, "highest_NQR_line_MHz": 34.0}, "Ca": {"Vzz_1e21_V_per_m2": -3.17, "asymmetry": 0.4, "isotope": "43Ca", "quadrupole_coupling_size_MHz": 3.13, "highest_NQR_line_MHz": 0.66}, "Ga": {"Vzz_1e21_V_per_m2": 2.28, "asymmetry": 0.98, "isotope": "69Ga", "quadrupole_coupling_size_MHz": 9.42, "highest_NQR_line_MHz": 5.41}, "O1": {"Vzz_1e21_V_per_m2": 6.63, "asymmetry": 0.84, "isotope": "17O", "quadrupole_coupling_size_MHz": 4.1, "highest_NQR_line_MHz": 1.11}, "O2": {"Vzz_1e21_V_per_m2": 7.43, "asymmetry": 0.3, "isotope": "17O", "quadrupole_coupling_size_MHz": 4.6, "highest_NQR_line_MHz": 1.36}, "O3": {"Vzz_1e21_V_per_m2": -6.74, "asymmetry": 0.93, "isotope": "17O", "quadrupole_coupling_size_MHz": 4.17, "highest_NQR_line_MHz": 1.12}}}, "structure": {"cell": {"a": 8.236, "b": 9.186, "c": 5.158}, "sites": [["Ba", "2a", 0, 0, 0], ["Ca", "2b", 0, 0.5, 0.4208], ["Ga", "8e", 0.2084, 0.3326, 0.9496], ["O", "4c", 0.1925, 0, 0.5633], ["O", "4d", 0, 0.3262, 0.0786], ["O", "8e", 0.2047, 0.3345, 0.5917]], "relaxed_in": "r²SCAN", "starting_structure": "a measured one from the Crystallography Open Database"}, "ground_state": {"method": "r²SCAN", "program": "dft", "energy_above_hull_meV_per_atom": 0, "magnetic_order": "none"}, "notes_on_the_results": {"notes": ["By Löwdin's projections, Ga's p orbital along the axis of Vzz holds 0.42 electrons, and the two across it 0.44 each on average. These counts move charge from anions to cations, so they compare only between sites with like neighbours, and to about 0.03 electron. So small an imbalance says little about the gradient.", "Where the asymmetry is near 1, Vzz's sign and axis say little."]}, "run_times": {"this_property": ["r²SCAN single point with electric field gradients (14 atoms, 256 k-points): 14 s on 4 vCPUs (AMD EPYC).", "r²SCAN single point (14 atoms, 256 k-points): 18 s on 4 vCPUs (AMD EPYC).", "Together these used 2.1 vCPU-minutes."]}}